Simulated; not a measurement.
{"formula": "ScMgAg2", "space_group": "P4/mmm", "property": "electric field gradients and quadrupole couplings", "method": {"name": "r²SCAN", "program": "dft", "known_error": "In our tests on 74 crystals, 83 quadrupole couplings of various elements lay typically 10% from the measured ones, and within 25% four times in five, though small ones can be far off."}, "notes": ["The gradients are for atoms at rest. Vzz is the tensor's principal value of largest size. A coupling is the size of eQVzz/h, for the isotope's tabulated quadrupole moment Q (Stone, IAEA, INDC(NDS)-0833, 2021)."], "caution": "Some of these results are doubtful; see the notes after them.", "structure": {"cell": {"a": 3.365, "c": 6.74}, "sites": [["Sc", "1a", 0, 0, 0], ["Mg", "1b", 0, 0, 0.5], ["Ag", "2h", 0.5, 0.5, 0.2525]], "relaxed_in": "r²SCAN", "starting_structure": "a calculated one from the Open Quantum Materials Database"}, "values": {"sites": {"Sc": {"Vzz_1e21_V_per_m2": -0.27, "asymmetry": 0.0, "Vzz_axis": "along c", "isotope": "45Sc", "quadrupole_coupling_size_MHz": 1.46, "highest_NQR_line_MHz": 0.312}, "Mg": {"Vzz_1e21_V_per_m2": -0.51, "asymmetry": 0.0, "isotope": "25Mg", "quadrupole_coupling_size_MHz": 2.44, "highest_NQR_line_MHz": 0.733}, "Ag": {"Vzz_1e21_V_per_m2": -0.45, "asymmetry": 0.0}}}, "ground_state": {"method": "r²SCAN", "program": "dft", "energy_above_hull_meV_per_atom": 24, "magnetic_order": "none"}, "notes_on_the_results": {"notes": ["At Mg and Ag, a coarser mesh of k-points may change the gradient by up to a quarter, or by 0.04 × 10²¹ V/m² where it is small.", "The remaining notes are on the crystal's structure and ground state.", "The crystal lies 24 meV per atom above another structure of this formula, one from the Materials Project in space group Fm-3m."]}, "run_times": {"this_property": ["r²SCAN single point with electric field gradients (4 atoms, 13,520 k-points): 19 s on 16 vCPUs (Intel Xeon).", "r²SCAN single point with electric field gradients (4 atoms, 5,202 k-points): 31 s on 4 vCPUs (Intel Xeon).", "Together these used 7.1 vCPU-minutes."]}}